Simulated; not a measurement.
{"formula": "C18H14N8", "space_group": "P-1", "property": "Bader charges", "method": {"name": "r²SCAN+rVV10, with Bader's analysis of the density", "program": "our DFT code", "known_error": "In our tests on over 100 crystals, our DFT code's and VASP's mean charges of an element differed by 0.01 e in the median, and by about 0.3 e at most, in perchlorates, where our DFT code's match a calculation with all the electrons."}, "notes": ["Sites are numbered by element in the order of the structure's list, and are given only where an element's atoms differ by 0.05 e or more.", "A Bader charge is not an oxidation state: in a salt it's usually smaller, and in an alloy it also counts how the atoms share the space.", "Our own script averages the atoms' charges, and gives any maximum of the density on a bond between two like atoms of a non-metal or metalloid to those atoms.", "The remaining notes are on the crystal's structure and ground state.", "In a crystal of molecules, the gap in r²SCAN+rVV10 was typically 35 to 45% narrower than by G₀W₀ in our tests."], "structure": {"cell": {"a": 6.291, "b": 6.72, "c": 9.668, "alpha": 78.58, "beta": 76.79, "gamma": 80.24}, "sites": [["C", "2i", 0.0088, 0.0233, 0.1939], ["C", "2i", 0.1557, 0.433, 0.832], ["C", "2i", 0.1902, 0.5654, 0.7031], ["C", "2i", 0.2221, 0.932, 0.1592], ["C", "2i", 0.257, 0.7933, 0.2841], ["C", "2i", 0.286, 0.0272, 0.5839], ["C", "2i", 0.301, 0.4752, 0.9102], ["C", "2i", 0.3639, 0.1828, 0.4757], ["C", "2i", 0.4251, 0.8428, 0.6062], ["H", "2i", 0.0909, 0.866, 0.8697], ["H", "2i", 0.0389, 0.3241, 0.865], ["H", "2i", 0.1148, 0.5965, 0.6099], ["H", "2i", 0.261, 0.3275, 0.457], ["H", "2i", 0.3343, 0.9589, 0.057], ["H", "2i", 0.327, 0.4055, 1.0169], ["H", "2i", 0.4047, 0.6932, 0.3027], ["N", "2i", 0.0789, 0.7963, 0.3885], ["N", "2i", 0.0728, 0.0607, 0.6674], ["N", "2i", 0.3499, 0.6749, 0.7089], ["N", "2i", 0.4192, 0.6229, 0.8358]], "relaxed_in": "r²SCAN+rVV10", "starting_structure": "a measured one from the Crystallography Open Database"}, "values": {"mean_charges_e": {"C": 0.28, "H": 0.11, "N": -0.84}, "charges_of_unlike_sites_e": {"C1": 0.36, "C2": -0.03, "C3": 0.34, "C4": -0.01, "C5": 0.52, "C6": 0.42, "C7": 0.47, "C8": 0.04, "C9": 0.43, "H1": 0.13, "H2": 0.09, "H3": 0.15, "H4": 0.11, "H5": 0.08, "H6": 0.13, "H7": 0.09, "N1": -0.75, "N2": -0.92, "N3": -0.94, "N4": -0.73}, "mean_basin_volumes_Å3": {"C": 10.8, "H": 6.2, "N": 12.6}}, "ground_state": {"method": "r²SCAN+rVV10", "program": "our DFT code", "energy_above_hull_meV_per_atom": 291, "magnetic_order": "none"}, "notes_on_the_results": {"notes": ["The remaining notes are on the crystal's structure and ground state.", "Its volume ends 7% smaller than in the measured structure from which it began. The calculation leaves out thermal and zero-point expansion."]}, "run_times": {"this_property": ["Our DFT code, r²SCAN+rVV10 single point with Bader charges (40 atoms, 120 k-points): 24 s on 16 vCPUs (AMD EPYC)."]}}